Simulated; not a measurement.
{"title": "CH₃* + H* → CH₄(g), at the two atoms of one dimer (Ge–CH₃ and Ge–H) on otherwise Cl-covered Si(001)-2×1", "sort": "recombinative desorption", "process": "epitaxy on Si from the vapour, or its doping, pretreatment or contamination", "equation": "CH₃* + H* → CH₄(g)", "surface": "Cl-covered Si(001)-2×1: rows of dimers, eight to a cell. Each dangling bond bears Cl, except at the reacting site. The site is the two atoms of one dimer (Ge and Ge), of which the first bears CH₃ and the second H. In the equation, * marks a group on the surface.", "series": [{"series": "recombinative desorption, as the reaction changes (crystal: Si; face: (001)-2×1; cover of the other sites: Cl; site: the two atoms of one dimer; site's atoms: Ge and Ge)", "what_changes": "the reaction", "here": "CH₃* + H* → CH₄(g), at the two atoms of one dimer (Ge–CH₃ and Ge–H)"}, {"series": "recombinative desorption, as the cover of the other sites changes (reaction: CH₃* + H* → CH₄(g); crystal: Si; face: (001)-2×1; at the two atoms of one dimer (Ge–CH₃ and Ge–H))", "what_changes": "the cover of the other sites", "here": "Cl"}, {"series": "recombinative desorption, as the site's atoms change (reaction: CH₃* + H* → CH₄(g); crystal: Si; face: (001)-2×1; cover of the other sites: Cl; site: the two atoms of one dimer)", "what_changes": "the site's atoms", "here": "at the two atoms of one dimer (Ge–CH₃ and Ge–H)"}, {"series": "recombinative desorption, as the face changes (reaction: CH₃* + H* → CH₄(g); crystal: Si; cover of the other sites: Cl; site's atoms: Ge and Ge)", "what_changes": "the face", "here": "(001)-2×1, at the two atoms of one dimer (Ge–CH₃ and Ge–H)"}], "method": {"slab": "The slab has 7 atomic layers, and was built at the bulk's r²SCAN+rVV10 lattice constants. Its lowest two layers are held, as is the underside's ending of H. The top's reconstruction and cover were chosen, and weren't tested against others. For this record DFT relaxed all but the 64 held atoms of the slab's 163 (Ge₂Si₁₁₀CH₃₆Cl₁₄), in a periodic cell of 15.37 by 15.37 Å at 90° (2.36 nm²) that is 25 Å high. Any DFT that went into making the slab beforehand, as for its lattice constants, was done in our DFT code, another plane-wave PAW code.", "dft": "Plane-wave PAW DFT in VASP 6.6.1, with a cutoff of 500 eV, the single k-point (0.25, 0.25), Gaussian smearing of 0.02 eV and a dipole correction. Each gas is one molecule in a box, at the same cutoff. The PAW datasets are VASP's C_GW_new, Cl_h, Ge_d, H_GW and Si, whose projectors are applied in real space on slabs. Structures were converged on r²SCAN+rVV10's own forces, to 0.03 eV/Å unless a doubt says otherwise, by our optimiser, in which a learned potential only chooses the next point. Each energy is then a single point from a fresh start, with its total moment held at a whole number. Where a closed shell on a slab had orbitals that polarise easily, or a narrow gap, a start with opposed moments was tried too, and a triplet if that won, if the gap was narrow or, in r²SCAN+rVV10, if one atom had filled and empty levels close together. A molecule with a small gap was tried at other total moments. Other methods began from r²SCAN+rVV10's moments, and on a slab kept an open shell's total. The lowest state is given, and that search can miss a lower one. The values in HSE06-D3(BJ), rev-vdW-DF2 and RPBE are such single points on r²SCAN+rVV10's structures, and not those methods' own minima or saddles. RPBE has no dispersion term, so can put a state that dispersion binds, as it does a large adsorbed molecule, far too high. Short launches in RPBE start each run, seed its spins, and print the charges of r²SCAN+rVV10's orbitals, which they then hold still. Their energies and forces, of which VASP can warn, aren't used.", "search": "Paths were searched with the potential PET-MAD (PET-MAD-S 1.6, learned from r²SCAN without spin), with D3(BJ) added. From 2 choices of reacting atoms it relaxed 189 poses with the bonds half made, tried to climb from 2 of them to saddles, and drove the bonds from 20 other starts, and found 21 paths, repeats included. One of the lowest paths was then tried in DFT. Each saddle has a negative curvature in DFT, and was followed down on both sides. A lower path, or another reaction altogether, may exist.", "clusters": "A value “on a cluster” is the slab's in HSE06-D3(BJ), plus the named method's less HSE06-D3(BJ)'s on CH16Ge2Si7, which is cut from each structure around the reacting atoms, with H on its 12 cut bonds. A gas is its own cluster. Those runs are PySCF's, all-electron and scalar-relativistic (X2C), with density fitting and no counterpoise correction. The functionals are in x2c-TZVPPall with added diffuse functions, and the VV10 and rVV10 terms are evaluated on densities that were converged without them. Whatever the cluster leaves out, such as most of a molecule's binding by dispersion, stays the hybrid's. As a test of the cut, the change from r²SCAN+rVV10 to HSE06-D3(BJ) in the barrier differs by 0.02 eV between cluster and slab, or 1% of that value. In six other cases, ωB97M-V's values on a cluster lay a mean 0.07 eV (6%) from its values on the whole slab in our DFT code, mostly binding more, and 0.19 eV (25%) for one adsorption.", "zero_point_terms": "They are harmonic, from the vibrations of 11 atoms at and around the reacting bonds, with all the others held. Each is for r²SCAN+rVV10's own states, and needn't suit a method whose value is between others. DFT's are from central differences of 0.03 Å, which soften the turning of an X–H, so that a free H₂'s or HF's reads up to about 200i cm⁻¹. "}, "known_errors": ["This sort of step missed our check against measurements. Against 6 measured barriers to the desorption of H₂ from Si, Ge and diamond, and of HCl and HBr from Ge, with zero-point terms added and the lowest of our mechanisms for each, r²SCAN+rVV10 was off by 0.33 eV on average (15% of their mean size), and too high in 4. On the same structures the error was 0.34 eV (15%) in HSE06-D3(BJ), 0.43 eV (19%) in rev-vdW-DF2, 0.49 eV (21%) in RPBE. Of 8 differences over 0.3 eV between those cases, r²SCAN+rVV10 had the right sign in 8, and was off by 0.63 eV (39%) on average. Most of the references rest on desorption peaks with an assumed prefactor, and are uncertain by about 15%. The largest misses, on diamond, are each for one mechanism. These checks, and any counts of repeated searches, are from calculations in our DFT code, another code. On our DFT code's structures for 81 cases, VASP's barriers and energies differed from that code's by a mean 0.016 eV in r²SCAN+rVV10 (1.4% of their mean size), by 0.009 eV or less in HSE06-D3(BJ) and RPBE (under 1%), and by 0.031 eV in rev-vdW-DF2 (3%). In the 38 quickest of 64 cases that were repeated whole, r²SCAN+rVV10's values differed by a median 0.013 eV (1%). But three of those searches ended with another path or site, and had values up to fourfold, or 1.5 eV, apart.", "In 94 random steps of this kind, a second search with two to four times the tries found a path more than 0.1 eV lower, or one with no barrier, in 6, where barriers averaged 1.0 eV. Six slower ones hadn't ended, and neither search can find a mechanism that wasn't among its routes.", "In our DFT code, a finer k-mesh moved barriers and reaction energies by under 0.01 eV on average (under 1%), and by 0.17 eV at most.", "Energies are electronic ones, extrapolated to no smearing, with no zero-point, thermal or entropy terms and no spin–orbit coupling. They hold for this slab and coverage, and the slab's size wasn't varied for this case."], "reacting_bonds": {"site_and_mechanism": "the two groups join and leave", "bonds_to_form": ["C160–H159"], "bonds_to_break": ["Ge11–C160", "Ge12–H159"]}, "outcome": "One saddle was found on the path.", "values": [{"quantity": "barrier", "definition": "The energy of the saddle less that of the surface before the step.", "eV": {"r²SCAN+rVV10": 2.4, "HSE06-D3(BJ)": 2.46, "rev-vdW-DF2": 2.2, "RPBE": 2.24, "ωB97M-V on a cluster": 2.72}, "agreement": "The slab's 3 methods with dispersion span 0.26 eV, or 11% of r²SCAN+rVV10's value.", "zero_point_term_to_add_eV": {"r²SCAN+rVV10": -0.11}}, {"quantity": "reverse barrier", "definition": "The energy of the saddle less that of the path's end.", "eV": {"r²SCAN+rVV10": 1.35, "HSE06-D3(BJ)": 1.43, "rev-vdW-DF2": 1.43, "RPBE": 1.59, "ωB97M-V on a cluster": 1.61}, "agreement": "The slab's 3 methods with dispersion span 0.08 eV, or 6% of r²SCAN+rVV10's value.", "zero_point_term_to_add_eV": {"r²SCAN+rVV10": -0.12}}, {"quantity": "reaction energy", "definition": "The energy of the products apart less that of the surface before the step. It's negative where the step releases energy. The surface after is the lowest of 3 relaxed forms.", "eV": {"r²SCAN+rVV10": 1.28, "HSE06-D3(BJ)": 1.3, "rev-vdW-DF2": 1.01, "RPBE": 0.55, "ωB97M-V on a cluster": 1.38}, "agreement": "The slab's 3 methods with dispersion agree on the sign, and span 0.29 eV, or 23% of r²SCAN+rVV10's value. RPBE, without dispersion, has the same sign as r²SCAN+rVV10.", "zero_point_term_to_add_eV": {"r²SCAN+rVV10": 0.0}}, {"quantity": "reaction energy before anything leaves", "definition": "The energy of the path's end less that of the surface before the step.", "eV": {"r²SCAN+rVV10": 1.05, "HSE06-D3(BJ)": 1.03, "rev-vdW-DF2": 0.77, "RPBE": 0.65, "ωB97M-V on a cluster": 1.11}, "agreement": "The slab's 3 methods with dispersion agree on the sign, and span 0.28 eV, or 27% of r²SCAN+rVV10's value. RPBE, without dispersion, has the same sign as r²SCAN+rVV10.", "zero_point_term_to_add_eV": {"r²SCAN+rVV10": 0.01}}, {"quantity": "desorption energy of what leaves", "definition": "The energy of the products apart less that of the path's end. It includes the surface's relaxation afterwards, and no barrier to it was searched for.", "eV": {"r²SCAN+rVV10": 0.23, "HSE06-D3(BJ)": 0.28, "rev-vdW-DF2": 0.24, "RPBE": -0.1, "ωB97M-V on a cluster": 0.27}, "agreement": "The slab's 3 methods with dispersion agree on the sign, and span 0.05 eV, or 22% of r²SCAN+rVV10's value. RPBE, without dispersion, has the opposite sign to r²SCAN+rVV10.", "zero_point_term_to_add_eV": {"r²SCAN+rVV10": -0.01}}], "rate_constants": {"about": "log₁₀ of rates in s⁻¹ over one saddle at one site, by harmonic transition-state theory. Each takes its method's energies, and r²SCAN+rVV10's quantum vibrations of the atoms that the zero-point terms cover, with those under 50 cm⁻¹ raised to that. The spread is that of the methods with dispersion. It isn't the whole error, since tunnelling, other paths, anharmonic motion and the other atoms' entropy are left out. None is given where a barrier is too low for the theory, or from a molecule that the method binds by under 3kT. They haven't been checked against measurements, and aren't rates of growth or etching.", "tables": [{"of": "From the surface before the step over the saddle.", "rates": [{"celsius": 400, "log10_per_second": {"r²SCAN+rVV10": -3.7, "HSE06-D3(BJ)": -4.2, "rev-vdW-DF2": -2.3, "RPBE": -2.6, "ωB97M-V on a cluster": -6.1}, "spread_in_decades": 3.8}, {"celsius": 600, "log10_per_second": {"r²SCAN+rVV10": 0.3, "HSE06-D3(BJ)": -0.1, "rev-vdW-DF2": 1.4, "RPBE": 1.2, "ωB97M-V on a cluster": -1.6}, "spread_in_decades": 3.0}, {"celsius": 800, "log10_per_second": {"r²SCAN+rVV10": 2.8, "HSE06-D3(BJ)": 2.5, "rev-vdW-DF2": 3.7, "RPBE": 3.5, "ωB97M-V on a cluster": 1.3}, "spread_in_decades": 2.4}, {"celsius": 1000, "log10_per_second": {"r²SCAN+rVV10": 4.6, "HSE06-D3(BJ)": 4.3, "rev-vdW-DF2": 5.3, "RPBE": 5.2, "ωB97M-V on a cluster": 3.3}, "spread_in_decades": 2.0}]}, {"of": "Backwards from the path's end over the saddle. The molecule can desorb instead, so this doesn't rank gases by how readily they react.", "rates": [{"celsius": 400, "log10_per_second": {"r²SCAN+rVV10": 1.3, "HSE06-D3(BJ)": 0.7, "rev-vdW-DF2": 0.7, "RPBE": null, "ωB97M-V on a cluster": -0.7}, "spread_in_decades": 2.0}, {"celsius": 600, "log10_per_second": {"r²SCAN+rVV10": null, "HSE06-D3(BJ)": 2.9, "rev-vdW-DF2": 2.9, "RPBE": null, "ωB97M-V on a cluster": 1.8}}]}]}, "notes": ["HSE06-D3(BJ)'s exact exchange is on VASP's coarser grid (PRECFOCK = Fast). "], "states": {"about": "All of these are r²SCAN+rVV10's, unless a key names another method. An atom's number is its place in the cell, and a bonded neighbour is any atom within about 1.3 times the sum of the covalent radii, which at a saddle can be a mere contact. Energies count from the surface before the step, with any arriving gas far away. An imaginary wavenumber is from DFT's curvature along a direction that the optimiser's model gave, so its size is roughly a lower limit. Stiff vibrations are the harmonic ones above 1300 cm⁻¹, of the atoms around the reacting bonds alone. A slab's gap and edges are those of the whole thin slab at its k-points, surface states and underside included, so they aren't the material's own. Those points omit Γ, so they can overstate even the slab's gap, and serve only to compare states. Where a molecule has no bound empty level, its LUMO is a state of its box. The dipole is the whole cell's, and is positive where its positive end is on top. Bader's charges are left out where their basins were doubtful, and on a slab with covalent bonds between like atoms, where their signs can mislead. Hirshfeld's are on another scale, and are usually several times smaller. ", "in_order": [{"state": "the surface before the step", "is": "a minimum", "energy_eV": 0.0, "lengths_Å": {"C160–H159": 3.76, "Ge11–C160": 1.96, "Ge12–H159": 1.53}, "stiff_vibrations_per_cm": [1433, 1440, 2088, 3040, 3143, 3144], "bonded_neighbours_Å": {"Ge11": "C160 1.96, Si23 2.40, Si27 2.40, Ge12 2.49", "Ge12": "H159 1.53, Si24 2.39, Si28 2.39, Ge11 2.49", "H159": "Ge12 1.53", "C160": "H163 1.09, H162 1.09, H161 1.09, Ge11 1.96"}, "hirshfeld_charges_e": {"Ge11": 0.12, "Ge12": 0.06, "H159": -0.05, "C160": -0.19}, "gap_eV": {"r²SCAN+rVV10": 1.85, "HSE06-D3(BJ)": 2.29}, "band_edges_from_the_vacuum_eV": {"r²SCAN+rVV10": {"highest_filled": -6.21, "lowest_empty": -4.36}, "HSE06-D3(BJ)": {"highest_filled": -6.55, "lowest_empty": -4.26}}, "dipole_e_Å": -0.95}, {"state": "the path's start", "is": "a minimum", "energy_eV": 0.0, "lengths_Å": {"C160–H159": 3.8, "Ge11–C160": 1.96, "Ge12–H159": 1.53}}, {"state": "the saddle", "is": "a saddle", "energy_eV": 2.4, "lengths_Å": {"C160–H159": 1.48, "Ge11–C160": 2.18, "Ge12–H159": 1.95}, "angles_deg": {"Ge11–C160–H159": 54, "Ge12–H159–C160": 172}, "imaginary_wavenumber_per_cm": 1317, "stiff_vibrations_per_cm": [1354, 1411, 1447, 3006, 3088, 3147], "bonded_neighbours_Å": {"Ge11": "H159 1.77, C160 2.18, Si23 2.39, Si27 2.39, Ge12 2.59", "Ge12": "H159 1.95, Si28 2.43, Si24 2.43, Ge11 2.59", "H159": "Ge11 1.77, Ge12 1.95", "C160": "H161 1.09, H163 1.09, H162 1.10, Ge11 2.18"}, "hirshfeld_charges_e": {"Ge11": 0.12, "Ge12": -0.04, "H159": 0.03, "C160": -0.15}, "gap_eV": {"r²SCAN+rVV10": 1.68, "HSE06-D3(BJ)": 2.03}, "dipole_e_Å": -0.88}, {"state": "the path's end", "is": "a minimum", "energy_eV": 1.05, "lengths_Å": {"C160–H159": 1.09, "Ge11–C160": 3.26, "Ge12–H159": 3.53}, "stiff_vibrations_per_cm": [1305, 1324, 1526, 1533, 2980, 3082, 3136, 3157], "bonded_neighbours_Å": {"Ge11": "Si27 2.39, Si23 2.39, Ge12 2.51", "Ge12": "Si24 2.48, Si28 2.48, Ge11 2.51", "H159": "C160 1.09", "C160": "H161 1.09, H163 1.09, H159 1.09, H162 1.10"}, "hirshfeld_charges_e": {"Ge11": 0.15, "Ge12": -0.02, "H159": 0.03, "C160": -0.17}, "gap_eV": {"r²SCAN+rVV10": 1.34, "HSE06-D3(BJ)": 1.78}, "dipole_e_Å": -0.99}, {"state": "the surface after the step", "is": "a minimum", "bonded_neighbours_Å": {"Ge11": "Si27 2.48, Si23 2.48, Ge12 2.49", "Ge12": "Si28 2.38, Si24 2.38, Ge11 2.49"}, "hirshfeld_charges_e": {"Ge11": -0.02, "Ge12": 0.13}, "gap_eV": {"r²SCAN+rVV10": 1.22, "HSE06-D3(BJ)": 1.65}, "band_edges_from_the_vacuum_eV": {"r²SCAN+rVV10": {"highest_filled": -6.2, "lowest_empty": -4.98}, "HSE06-D3(BJ)": {"highest_filled": -6.52, "lowest_empty": -4.87}}, "dipole_e_Å": -1.08}, {"state": "the leaving gas", "is": "a molecule of CH₄", "lengths_Å": {"C160–H159": 1.09}, "bonded_neighbours_Å": {"H159": "C160 1.09", "C160": "H161 1.09, H159 1.09, H162 1.09, H163 1.09"}, "hirshfeld_charges_e": {"H159": 0.04, "C160": -0.16}, "homo_lumo_gap_eV": {"r²SCAN+rVV10": 9.67, "HSE06-D3(BJ)": 10.15}}]}, "structures": {"about": "Positions in Å of the reacting groups and the atoms that hold them, with the vacuum along +z. The slab is periodic in its plane, so two bonded atoms may be printed a cell apart. The minima and saddles are r²SCAN+rVV10's.", "the path's start": "Ge11 8.38 7.69 15.10; Ge12 10.87 7.69 15.04; Si23 7.79 5.77 13.77; Si24 11.44 5.76 13.75; Si27 7.79 9.61 13.77; Si28 11.44 9.62 13.75; H159 11.47 7.69 16.45; C160 7.71 7.69 16.94; H161 8.06 8.58 17.45; H162 6.62 7.67 16.93; H163 8.08 6.80 17.45", "the saddle": "Ge11 8.51 7.69 14.82; Ge12 11.06 7.69 15.29; Si23 7.78 5.69 13.73; Si24 11.42 5.81 13.79; Si27 7.78 9.68 13.73; Si28 11.42 9.57 13.79; H159 9.42 7.68 16.34; C160 8.07 7.69 16.95; H161 8.31 8.61 17.49; H162 6.99 7.66 16.79; H163 8.34 6.79 17.51", "the path's end": "Ge11 8.74 7.69 14.70; Ge12 11.13 7.69 15.44; Si23 7.78 5.72 13.74; Si24 11.43 5.85 13.81; Si27 7.77 9.65 13.75; Si28 11.43 9.53 13.81; H159 8.41 7.63 17.68; C160 7.32 7.65 17.64; H161 6.96 8.60 18.04; H162 6.96 7.56 16.60; H163 6.91 6.81 18.20"}, "run_times": ["relaxations with the learned potential PET-MAD and D3(BJ) (163 atoms): 42 s on 8 vCPUs (AMD EPYC).", "search for the step's paths with the learned potential PET-MAD and D3(BJ) (163 atoms): 3,066 s on 16 vCPUs (AMD EPYC).", "single points of a molecule or a capped cluster in HSE06-D3(BJ), ωB97M-V, r²SCAN+rVV10, in a triple-zeta basis, in PySCF, 4 runs (21 to 26 atoms): 195 to 289 s each on 16 vCPUs (AMD EPYC).", "single points of a molecule or a capped cluster in HSE06-D3(BJ), ωB97M-V, r²SCAN+rVV10, in a triple-zeta basis, in PySCF (5 atoms): 10 s on 8 vCPUs (AMD EPYC)."]}